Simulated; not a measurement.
{"formula": "ZrVAl", "space_group": "Imma", "property": "surface energy and work function", "of": {"face": "(0 0 1)", "terminations": ["2 V, with Zr at 1.03 Å beneath it as cut", "Zr, with 2 Al at 0.87 Å beneath it as cut"]}, "method": {"name": "r²SCAN on a slab", "program": "dft", "known_error": "In our r²SCAN tests on four faces of Fe and Ni, work functions were 0.25 to 1.0 eV too low, and Fe's mean surface energy matched measurement; other magnets' are untested."}, "notes": ["The slab was started in the crystal's magnetic order, and no other was tried at the face.", "The surface stress is rough: in our test on one face of a metal, it went from 0.8 to 1.9 N/m with the mesh and the thickness.", "The moments are sizes, for each element's outermost atoms, however deep those lie. Each is within a sphere whose radius is about 0.4 of its atom's shortest bond, so a change in that bond at the face changes the value by that alone.", "The slab's two sides differ, so its energy and stress are their means, and any pair of numbers is in the order of the terminations.", "The slab is bare and stoichiometric. A learned potential (PET-OMat) chose its cut and starting positions, from which r²SCAN relaxed it, with its middle held. A reconstruction may have been missed, and no other thickness was tried.", "The remaining notes are on the crystal's structure and ground state.", "r²SCAN can give a metal moments that are too large, or that the real one lacks, and can choose the wrong order.", "r²SCAN's large moments on V made several metals' volumes over 5% too large in our tests."], "caution": "The crystal's structure or ground state is in some doubt; see the notes after the results.", "structure": {"cell": {"a": 5.261, "b": 5.375, "c": 7.592}, "sites": [["Zr", "4e", 0, 0.25, 0.6147], ["V", "4c", 0.25, 0.25, 0.25], ["Al", "4a", 0, 0, 0]], "relaxed_in": "r²SCAN", "starting_structure": "a calculated one from the Alexandria database", "slab": {"atoms": 24, "thickness_A": 15.2, "surface_cell": {"a": 5.26, "b": 5.37, "gamma": 90.0}}}, "values": {"mean_surface_energy_J_per_m2": 2.11, "work_function_eV": [3.85, 3.48], "mean_tensile_surface_stress_averaged_over_directions_N_per_m": 0.9, "outer_atoms_move_out_from_slab_middle_A": [{"V": -0.09}, {"Zr": -0.3}], "moment_within_spheres_of_topmost_atoms_μB": [{"V": 2.0}, {"V": 1.54}], "their_moment_within_spheres_in_the_crystal_μB": [{"V": 1.81}, {"V": 1.81}]}, "ground_state": {"method": "r²SCAN", "program": "dft", "energy_above_hull_meV_per_atom": 37, "magnetic_order": "ferrimagnetic"}, "notes_on_the_results": {"notes": ["The cut breaks 21.2 Zr–V (3.06 to 3.17 Å), 14.1 V–Al (2.67 Å), 14.1 Zr–Al (3.22 Å) and 7.1 Zr–Zr (3.32 to 3.36 Å) bonds per nm², for the two new faces together.", "Another cut of this face gives 2.11 J/m².", "The remaining notes are on the crystal's structure and ground state.", "In its magnetic order, a distortion shifts atoms by up to 0.01 Å, which is averaged out in the structure that is given."]}, "run_times": {"this_property": ["The learned potential PET-OMat, first guess at the structure, which DFT may not use (12 atoms): 13 s on 4 vCPUs (AMD EPYC).", "The learned potential PET-OMat, screening and relaxations of candidate slabs, 4 runs (at most 96 atoms): from 52 s (1 face) to 3.5 min (12 faces) on 16 vCPUs (AMD EPYC), summing to 6.3 min.", "r²SCAN relaxation in a fixed cell, 5 runs (spin-polarised, cell with vacuum): from 1.9 min (36 atoms, 28 k-points, 7 steps) to 7.0 min (72 atoms, 16 k-points, 6 steps) on 16 vCPUs (AMD EPYC), summing to 16 min.", "r²SCAN single point, 10 runs (spin-polarised): from 33 s (12 atoms, 990 k-points) to 13 min (72 atoms, 36 k-points, cell with vacuum) on 16 vCPUs, summing to 37 min.", "Together these used 16 vCPU-hours.", "These runs were for 5 cuts of its faces together."]}}